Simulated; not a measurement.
{"series": "Selective deposition: a layer of hexyne [3-hexyne] on each surface", "what_changes": "the surface", "about": "These values are gathered from the members' own records, and the series may have further members that aren't given here. A pair of members is compared in the methods that have both. The methods disagree on it if two put it in opposite orders, each by more than any stated margin, and it's otherwise too close to tell if one is within that margin. Signs are counted likewise. A percentage is null where the mean size is within the margin. Agreement between methods doesn't show that they're right.", "quantities": [{"quantity": "the energy of adding the first molecule, in eV", "methods_and_checks": [{"for": ["Cu₂O(100) with 5.6 bridging OH per nm² (a model of copper's native oxide)", "Si(100)-(2×1), with one H on each dimer atom", "amorphous HfO₂ with 6.7 OH per nm²", "amorphous MoO₃ with 4.1 OH per nm² (a model of molybdenum's native oxide)", "amorphous SiO₂ with 4.1 OH per nm²", "amorphous Ta₂O₅ with 4.7 OH per nm²", "amorphous TiO₂ with 4.1 OH per nm²", "amorphous WO₃ with 4.1 OH per nm² (a model of tungsten's native oxide)", "hydroxylated monoclinic ZrO₂(-111), with 4.5 bridging OH per nm²", "wurtzite CoO(0001) with 5.7 bridging OH per nm² (a model of cobalt's native oxide)"], "about": "Plane-wave PAW DFT on slabs in the DFT code, with no zero-point terms. Learned potentials proposed the packings, r²SCAN+rVV10 relaxed them, and any other method is a single point on those. Each energy is that of its own equation, and the full layer is by our own criterion. A lower packing may exist. This method's transition states missed our check against measurements: r²SCAN+rVV10 put 18 of 19, mostly of small molecules on silicon and metals, lower against the gas than experiments do, and was off by 0.38 eV on average (76% of their mean size, or 3.7 decades in a rate at 250 °C), and rev-vdW-DF2 by 0.30 eV (59%). A second check judged r²SCAN+rVV10's mean errors by pass marks that we fixed beforehand. Its measurements are mostly of small molecules, and its desorptions mostly of weakly bound ones, near 200 K. The 55 free-energy barriers to desorption from metals were 22% off, mostly too high, which passes, but is no better than guessing one value for all (rev-vdW-DF2 was 30% off, mostly too low, and misses). Without Au and Ag r²SCAN+rVV10's error is 32%, which would miss. The 31 on bare oxides and graphite were 18% off, which passes (rev-vdW-DF2 was 29% off, and misses). The 20 prefactors of desorption were 1.5 decades off, mostly too high, which only just passes, but is no better than guessing one value for all. The 16 free-energy barriers to a first reaction on metals were 26% off, mostly too low, which misses (rev-vdW-DF2 was 26% off, mostly too low, and misses). The 14 free-energy barriers to a layer's decomposition on metals were 51% off, mostly too high, which misses, and is no better than guessing one value for all (rev-vdW-DF2 was 50% off, and misses). The worst was four times too high, in a perfect layer that left its fragments no free site, and 3 more layers gave no value. The 10 chances that a precursor reacts at a collision were 4.2 decades off, too high in 8, which misses, and is no better than guessing one value for all (rev-vdW-DF2 was 4.0 decades off, too high in 8, and misses). About half of those references are our estimates from the dose that saturates a face, whereas the calculation is for its best site. The 12 chances that H₂ or CH₄ reacts at a collision with a metal were 1.6 decades off, too high in 12, which passes (rev-vdW-DF2 was 1.0 decades off, too high in 10, and passes). The 43 full layers' densities were 27% off, which misses. On metals the outcome was right for 42 of 43 molecules that react on heating, and 18 of 27 that leave whole, which misses. Another 5 of its slowest cases hadn't ended. No rate was checked for a precursor of Mo, Ru or Hf, on a native oxide, or for any precursor on a layer. These are calculated steps on ideal slabs, and no forecast of whether or where a film grows, even where the methods agree. A rule that we built on such steps called 22 of 50 published cases of selective deposition rightly (44%), where always saying “no selectivity” gets 25."}, {"for": ["TiN(111), with a full layer of O in the places of the next N, and H on one O in three", "a disordered RuO₂ layer on Ru(0001), with 3.8 OH per nm² (a model of ruthenium's native oxide)", "bare C54-TiSi₂(001)", "bare Cu(111)", "bare Mo(110)", "bare Pt(111)", "bare Ru(0001)", "bare TiN(100)", "bare W(110)", "bare cubic TaN(100), distorted"], "about": "Plane-wave PAW DFT on slabs in the DFT code, with no zero-point terms. Learned potentials proposed the packings, r²SCAN+rVV10 relaxed them, and any other method is a single point on those. Each energy is that of its own equation, and the full layer is by our own criterion. A lower packing may exist. This method's transition states missed our check against measurements: r²SCAN+rVV10 put 18 of 19, mostly of small molecules on silicon and metals, lower against the gas than experiments do, and was off by 0.38 eV on average (76% of their mean size, or 3.7 decades in a rate at 250 °C), and rev-vdW-DF2 by 0.30 eV (59%). A second check judged r²SCAN+rVV10's mean errors by pass marks that we fixed beforehand. Its measurements are mostly of small molecules, and its desorptions mostly of weakly bound ones, near 200 K. The 55 free-energy barriers to desorption from metals were 22% off, mostly too high, which passes, but is no better than guessing one value for all (rev-vdW-DF2 was 30% off, mostly too low, and misses). Without Au and Ag r²SCAN+rVV10's error is 32%, which would miss. The 31 on bare oxides and graphite were 18% off, which passes (rev-vdW-DF2 was 29% off, and misses). The 20 prefactors of desorption were 1.5 decades off, mostly too high, which only just passes, but is no better than guessing one value for all. The 16 free-energy barriers to a first reaction on metals were 26% off, mostly too low, which misses (rev-vdW-DF2 was 26% off, mostly too low, and misses). The 14 free-energy barriers to a layer's decomposition on metals were 51% off, mostly too high, which misses, and is no better than guessing one value for all (rev-vdW-DF2 was 50% off, and misses). The worst was four times too high, in a perfect layer that left its fragments no free site, and 3 more layers gave no value. The 10 chances that a precursor reacts at a collision were 4.2 decades off, too high in 8, which misses, and is no better than guessing one value for all (rev-vdW-DF2 was 4.0 decades off, too high in 8, and misses). About half of those references are our estimates from the dose that saturates a face, whereas the calculation is for its best site. The 12 chances that H₂ or CH₄ reacts at a collision with a metal were 1.6 decades off, too high in 12, which passes (rev-vdW-DF2 was 1.0 decades off, too high in 10, and passes). The 43 full layers' densities were 27% off, which misses. On metals the outcome was right for 42 of 43 molecules that react on heating, and 18 of 27 that leave whole, which misses. Another 5 of its slowest cases hadn't ended. No rate was checked for a precursor of Mo, Ru or Hf, on a native oxide, or for any precursor on a layer. The agreement is also counted without RPBE, for lack of a dispersion term. These are calculated steps on ideal slabs, and no forecast of whether or where a film grows, even where the methods agree. A rule that we built on such steps called 22 of 50 published cases of selective deposition rightly (44%), where always saying “no selectivity” gets 25."}, {"for": ["bare Co(0001)"], "about": "Plane-wave PAW DFT on slabs in the DFT code, with no zero-point terms. Learned potentials proposed the packings, r²SCAN+rVV10 relaxed them, and any other method is a single point on those. Each energy is that of its own equation, and the full layer is by our own criterion. A lower packing may exist. This method's transition states missed our check against measurements: r²SCAN+rVV10 put 18 of 19, mostly of small molecules on silicon and metals, lower against the gas than experiments do, and was off by 0.38 eV on average (76% of their mean size, or 3.7 decades in a rate at 250 °C), and rev-vdW-DF2 by 0.30 eV (59%). A second check judged r²SCAN+rVV10's mean errors by pass marks that we fixed beforehand. Its measurements are mostly of small molecules, and its desorptions mostly of weakly bound ones, near 200 K. The 55 free-energy barriers to desorption from metals were 22% off, mostly too high, which passes, but is no better than guessing one value for all (rev-vdW-DF2 was 30% off, mostly too low, and misses). Without Au and Ag r²SCAN+rVV10's error is 32%, which would miss. The 31 on bare oxides and graphite were 18% off, which passes (rev-vdW-DF2 was 29% off, and misses). The 20 prefactors of desorption were 1.5 decades off, mostly too high, which only just passes, but is no better than guessing one value for all. The 16 free-energy barriers to a first reaction on metals were 26% off, mostly too low, which misses (rev-vdW-DF2 was 26% off, mostly too low, and misses). The 14 free-energy barriers to a layer's decomposition on metals were 51% off, mostly too high, which misses, and is no better than guessing one value for all (rev-vdW-DF2 was 50% off, and misses). The worst was four times too high, in a perfect layer that left its fragments no free site, and 3 more layers gave no value. The 10 chances that a precursor reacts at a collision were 4.2 decades off, too high in 8, which misses, and is no better than guessing one value for all (rev-vdW-DF2 was 4.0 decades off, too high in 8, and misses). About half of those references are our estimates from the dose that saturates a face, whereas the calculation is for its best site. The 12 chances that H₂ or CH₄ reacts at a collision with a metal were 1.6 decades off, too high in 12, which passes (rev-vdW-DF2 was 1.0 decades off, too high in 10, and passes). The 43 full layers' densities were 27% off, which misses. On metals the outcome was right for 42 of 43 molecules that react on heating, and 18 of 27 that leave whole, which misses. Another 5 of its slowest cases hadn't ended. No rate was checked for a precursor of Mo, Ru or Hf, on a native oxide, or for any precursor on a layer. These are calculated steps on ideal slabs, and no forecast of whether or where a film grows, even where the methods agree. A rule that we built on such steps called 22 of 50 published cases of selective deposition rightly (44%), where always saying “no selectivity” gets 25."}], "members": [{"member": "Cu₂O(100) with 5.6 bridging OH per nm² (a model of copper's native oxide)", "note": "hexyne + H* → C₆H₁₁*, up to 2.8 per nm². Its own record lists a doubt.", "r²SCAN+rVV10": -1.74, "rev-vdW-DF2": -1.53, "optB88-vdW": -1.67, "HSE06-D3(BJ)": -1.81}, {"member": "Si(100)-(2×1), with one H on each dimer atom", "note": "hexyne + H* → C₆H₁₁*, up to 3.4 per nm². Its own record lists a doubt. Our H-terminated Si(100) is taken to keep all its H, but a dimer's loss of H₂ costs only 2.2 eV on average in r²SCAN+rVV10. So a hot face has some bare dimers, whose reactions are left out, and can outweigh those that are given.", "r²SCAN+rVV10": -2.11, "rev-vdW-DF2": -2.04, "optB88-vdW": -2.13, "HSE06-D3(BJ)": -2.25, "ωB97M-V": -2.11}, {"member": "TiN(111), with a full layer of O in the places of the next N, and H on one O in three", "note": "hexyne + H* → C₆H₁₁*, up to 3.1 per nm². Our oxidised TiN ends in a closed, ordered layer, in which each O is bonded to three Ti, with no terminal OH or open Ti. In r²SCAN+rVV10 at 250 °C, eight inhibitors reacted 3 to 26 decades more slowly on it than on our amorphous TiO₂, so a real, disordered oxide on TiN may be far more reactive.", "r²SCAN+rVV10": -1.43, "rev-vdW-DF2": -1.33, "optB88-vdW": -1.47, "RPBE": -0.21}, {"member": "a disordered RuO₂ layer on Ru(0001), with 3.8 OH per nm² (a model of ruthenium's native oxide)", "note": "hexyne → C₆H₁₀*, up to 0.6 per nm². Its own record lists a doubt.", "r²SCAN+rVV10": -3.35, "rev-vdW-DF2": -3.1, "optB88-vdW": -3.19, "RPBE": -1.93}, {"member": "amorphous HfO₂ with 6.7 OH per nm²", "note": "hexyne + H* → C₆H₁₁*, up to 2.5 per nm². Its own record lists a doubt.", "r²SCAN+rVV10": -1.91, "rev-vdW-DF2": -1.77, "optB88-vdW": -1.89, "HSE06-D3(BJ)": -2.01, "ωB97M-V": -1.8}, {"member": "amorphous MoO₃ with 4.1 OH per nm² (a model of molybdenum's native oxide)", "note": "hexyne + H* → C₆H₁₁*, up to 2.7 per nm². Its own record lists a doubt.", "r²SCAN+rVV10": -1.92, "rev-vdW-DF2": -1.86, "optB88-vdW": -2.07, "HSE06-D3(BJ)": -1.84}, {"member": "amorphous SiO₂ with 4.1 OH per nm²", "note": "hexyne + H* → C₆H₁₁*, up to 3.4 per nm². Its own record lists a doubt.", "r²SCAN+rVV10": -1.68, "rev-vdW-DF2": -1.61, "optB88-vdW": -1.79, "HSE06-D3(BJ)": -1.77, "ωB97M-V": -1.64}, {"member": "amorphous Ta₂O₅ with 4.7 OH per nm²", "note": "hexyne + H* → C₆H₁₁*, up to 3.1 per nm². Its own record lists a doubt.", "r²SCAN+rVV10": -2.0, "rev-vdW-DF2": -1.87, "optB88-vdW": -2.09, "HSE06-D3(BJ)": -2.18, "ωB97M-V": -1.94}, {"member": "amorphous TiO₂ with 4.1 OH per nm²", "note": "hexyne + H* → C₆H₁₁*, up to 2.7 per nm². Its own record lists a doubt.", "r²SCAN+rVV10": -1.95, "rev-vdW-DF2": -1.87, "optB88-vdW": -2.06, "HSE06-D3(BJ)": -2.12, "ωB97M-V": -1.82}, {"member": "amorphous WO₃ with 4.1 OH per nm² (a model of tungsten's native oxide)", "note": "hexyne + H* → C₆H₁₁*, up to 2.7 per nm². Its own record lists a doubt.", "r²SCAN+rVV10": -1.87, "rev-vdW-DF2": -1.75, "optB88-vdW": -1.94, "HSE06-D3(BJ)": -1.93}, {"member": "bare C54-TiSi₂(001)", "note": "hexyne → C₆H₉* + H*, up to 2.6 per nm².", "r²SCAN+rVV10": -2.65, "rev-vdW-DF2": -2.52, "optB88-vdW": -2.46, "RPBE": -0.84}, {"member": "bare Co(0001)", "note": "hexyne → C₆H₉* + ½ H₂ (scission of one of its C–H bonds), up to 3.4 per nm².", "r²SCAN+rVV10": -2.38, "rev-vdW-DF2": -2.32, "optB88-vdW": -2.21, "RPBE": -0.74}, {"member": "bare Cu(111)", "note": "hexyne → C₆H₉* + ½ H₂ (scission of one of its C–H bonds), up to 2.7 per nm².", "r²SCAN+rVV10": -0.95, "rev-vdW-DF2": -0.55, "optB88-vdW": -0.49, "RPBE": 0.91}, {"member": "bare Mo(110)", "note": "hexyne → C₆H₉* + ½ H₂ (scission of one of its C–H bonds), up to 3.3 per nm².", "r²SCAN+rVV10": -3.76, "rev-vdW-DF2": -3.53, "optB88-vdW": -3.39, "RPBE": -2.05}, {"member": "bare Pt(111)", "note": "hexyne → C₆H₉* + ½ H₂ (scission of one of its C–H bonds), up to 3.0 per nm².", "r²SCAN+rVV10": -2.93, "rev-vdW-DF2": -2.52, "optB88-vdW": -2.41, "RPBE": -0.88}, {"member": "bare Ru(0001)", "note": "hexyne → C₆H₉* + ½ H₂ (scission of one of its C–H bonds), up to 3.2 per nm².", "r²SCAN+rVV10": -3.16, "rev-vdW-DF2": -2.88, "optB88-vdW": -2.71, "RPBE": -1.29}, {"member": "bare TiN(100)", "note": "hexyne → C₆H₉* + ½ H₂ (scission of one of its C–H bonds on the face's metal atoms), up to 2.8 per nm². Its own record lists a doubt.", "r²SCAN+rVV10": -0.93, "rev-vdW-DF2": -0.7, "optB88-vdW": -0.86, "RPBE": 0.43}, {"member": "bare W(110)", "note": "hexyne → C₆H₉* + ½ H₂ (scission of one of its C–H bonds), up to 3.4 per nm².", "r²SCAN+rVV10": -4.07, "rev-vdW-DF2": -3.72, "optB88-vdW": -3.58, "RPBE": -2.27}, {"member": "bare cubic TaN(100), distorted", "note": "hexyne → C₆H₉* + ½ H₂ (scission of one of its C–H bonds on the face's metal atoms), up to 3.2 per nm². Its own record lists a doubt. Our TaN(100) has only three planes, which may be too few. ", "r²SCAN+rVV10": -2.4, "rev-vdW-DF2": -2.0, "optB88-vdW": -2.19, "RPBE": -0.83}, {"member": "hydroxylated monoclinic ZrO₂(-111), with 4.5 bridging OH per nm²", "note": "hexyne + H* → C₆H₁₁*, up to 3.0 per nm². Its own record lists a doubt.", "r²SCAN+rVV10": -1.97, "rev-vdW-DF2": -1.78, "optB88-vdW": -1.91, "HSE06-D3(BJ)": -2.11, "ωB97M-V": -1.86}, {"member": "wurtzite CoO(0001) with 5.7 bridging OH per nm² (a model of cobalt's native oxide)", "note": "hexyne + H* → C₆H₁₁*, up to 2.8 per nm². Its own record lists a doubt. On the cobalt oxide, rev-vdW-DF2 and optB88-vdW nearly close the slab's gap (to 0.1 and 0.2 eV, against 0.9 in r²SCAN+rVV10 and 2.6 in HSE06-D3(BJ)), so their values there deserve less trust. For two layers' loss by heat they put the products 0.4 to 1.1 eV (18 to 36%) below r²SCAN+rVV10's, where HSE06-D3(BJ) put them 0.3 eV above.", "r²SCAN+rVV10": -2.09, "rev-vdW-DF2": -1.9, "optB88-vdW": -2.04, "HSE06-D3(BJ)": -2.0}], "agreement": {"margin": 0.03, "rev-vdW-DF2 against r²SCAN+rVV10": {"on_each_member's_sign": {"agree": 21, "disagree": 0}, "on_each_pair's_order": {"agree": 192, "disagree": 3, "too_close_to_tell": 15}, "mean_difference": 0.195, "mean_absolute_difference_as_percent_of_the_mean_size": 8.7, "mean_absolute_difference_in_changes_between_members_as_percent_of_their_mean_size": 14.5}, "optB88-vdW against r²SCAN+rVV10": {"on_each_member's_sign": {"agree": 21, "disagree": 0}, "on_each_pair's_order": {"agree": 192, "disagree": 5, "too_close_to_tell": 13}, "mean_difference": 0.129, "mean_absolute_difference_as_percent_of_the_mean_size": 8.2, "mean_absolute_difference_in_changes_between_members_as_percent_of_their_mean_size": 26.6}, "HSE06-D3(BJ) against r²SCAN+rVV10": {"on_each_member's_sign": {"agree": 10, "disagree": 0}, "on_each_pair's_order": {"agree": 34, "disagree": 4, "too_close_to_tell": 7}, "mean_difference": -0.078, "mean_absolute_difference_as_percent_of_the_mean_size": 5.8, "mean_absolute_difference_in_changes_between_members_as_percent_of_their_mean_size": 66.9}, "ωB97M-V against r²SCAN+rVV10": {"on_each_member's_sign": {"agree": 6, "disagree": 0}, "on_each_pair's_order": {"agree": 12, "disagree": 0, "too_close_to_tell": 3}, "mean_difference": 0.075, "mean_absolute_difference_as_percent_of_the_mean_size": 3.9, "mean_absolute_difference_in_changes_between_members_as_percent_of_their_mean_size": 37.3}, "RPBE against r²SCAN+rVV10": {"on_each_member's_sign": {"agree": 9, "disagree": 2}, "on_each_pair's_order": {"agree": 52, "disagree": 0, "too_close_to_tell": 3}, "mean_difference": 1.66, "mean_absolute_difference_as_percent_of_the_mean_size": 65.4, "mean_absolute_difference_in_changes_between_members_as_percent_of_their_mean_size": 23.4}}}, {"quantity": "the mean energy of adding a molecule, up to the full layer, in eV", "methods_and_checks": [{"for": ["Cu₂O(100) with 5.6 bridging OH per nm² (a model of copper's native oxide)", "Si(100)-(2×1), with one H on each dimer atom", "amorphous HfO₂ with 6.7 OH per nm²", "amorphous MoO₃ with 4.1 OH per nm² (a model of molybdenum's native oxide)", "amorphous SiO₂ with 4.1 OH per nm²", "amorphous Ta₂O₅ with 4.7 OH per nm²", "amorphous TiO₂ with 4.1 OH per nm²", "amorphous WO₃ with 4.1 OH per nm² (a model of tungsten's native oxide)", "hydroxylated monoclinic ZrO₂(-111), with 4.5 bridging OH per nm²", "wurtzite CoO(0001) with 5.7 bridging OH per nm² (a model of cobalt's native oxide)"], "about": "Plane-wave PAW DFT on slabs in the DFT code, with no zero-point terms. Learned potentials proposed the packings, r²SCAN+rVV10 relaxed them, and any other method is a single point on those. Each energy is that of its own equation, and the full layer is by our own criterion. A lower packing may exist. This method's transition states missed our check against measurements: r²SCAN+rVV10 put 18 of 19, mostly of small molecules on silicon and metals, lower against the gas than experiments do, and was off by 0.38 eV on average (76% of their mean size, or 3.7 decades in a rate at 250 °C), and rev-vdW-DF2 by 0.30 eV (59%). A second check judged r²SCAN+rVV10's mean errors by pass marks that we fixed beforehand. Its measurements are mostly of small molecules, and its desorptions mostly of weakly bound ones, near 200 K. The 55 free-energy barriers to desorption from metals were 22% off, mostly too high, which passes, but is no better than guessing one value for all (rev-vdW-DF2 was 30% off, mostly too low, and misses). Without Au and Ag r²SCAN+rVV10's error is 32%, which would miss. The 31 on bare oxides and graphite were 18% off, which passes (rev-vdW-DF2 was 29% off, and misses). The 20 prefactors of desorption were 1.5 decades off, mostly too high, which only just passes, but is no better than guessing one value for all. The 16 free-energy barriers to a first reaction on metals were 26% off, mostly too low, which misses (rev-vdW-DF2 was 26% off, mostly too low, and misses). The 14 free-energy barriers to a layer's decomposition on metals were 51% off, mostly too high, which misses, and is no better than guessing one value for all (rev-vdW-DF2 was 50% off, and misses). The worst was four times too high, in a perfect layer that left its fragments no free site, and 3 more layers gave no value. The 10 chances that a precursor reacts at a collision were 4.2 decades off, too high in 8, which misses, and is no better than guessing one value for all (rev-vdW-DF2 was 4.0 decades off, too high in 8, and misses). About half of those references are our estimates from the dose that saturates a face, whereas the calculation is for its best site. The 12 chances that H₂ or CH₄ reacts at a collision with a metal were 1.6 decades off, too high in 12, which passes (rev-vdW-DF2 was 1.0 decades off, too high in 10, and passes). The 43 full layers' densities were 27% off, which misses. On metals the outcome was right for 42 of 43 molecules that react on heating, and 18 of 27 that leave whole, which misses. Another 5 of its slowest cases hadn't ended. No rate was checked for a precursor of Mo, Ru or Hf, on a native oxide, or for any precursor on a layer. These are calculated steps on ideal slabs, and no forecast of whether or where a film grows, even where the methods agree. A rule that we built on such steps called 22 of 50 published cases of selective deposition rightly (44%), where always saying “no selectivity” gets 25."}, {"for": ["TiN(111), with a full layer of O in the places of the next N, and H on one O in three", "a disordered RuO₂ layer on Ru(0001), with 3.8 OH per nm² (a model of ruthenium's native oxide)", "bare C54-TiSi₂(001)", "bare Cu(111)", "bare Mo(110)", "bare Pt(111)", "bare Ru(0001)", "bare TiN(100)", "bare W(110)", "bare cubic TaN(100), distorted"], "about": "Plane-wave PAW DFT on slabs in the DFT code, with no zero-point terms. Learned potentials proposed the packings, r²SCAN+rVV10 relaxed them, and any other method is a single point on those. Each energy is that of its own equation, and the full layer is by our own criterion. A lower packing may exist. This method's transition states missed our check against measurements: r²SCAN+rVV10 put 18 of 19, mostly of small molecules on silicon and metals, lower against the gas than experiments do, and was off by 0.38 eV on average (76% of their mean size, or 3.7 decades in a rate at 250 °C), and rev-vdW-DF2 by 0.30 eV (59%). A second check judged r²SCAN+rVV10's mean errors by pass marks that we fixed beforehand. Its measurements are mostly of small molecules, and its desorptions mostly of weakly bound ones, near 200 K. The 55 free-energy barriers to desorption from metals were 22% off, mostly too high, which passes, but is no better than guessing one value for all (rev-vdW-DF2 was 30% off, mostly too low, and misses). Without Au and Ag r²SCAN+rVV10's error is 32%, which would miss. The 31 on bare oxides and graphite were 18% off, which passes (rev-vdW-DF2 was 29% off, and misses). The 20 prefactors of desorption were 1.5 decades off, mostly too high, which only just passes, but is no better than guessing one value for all. The 16 free-energy barriers to a first reaction on metals were 26% off, mostly too low, which misses (rev-vdW-DF2 was 26% off, mostly too low, and misses). The 14 free-energy barriers to a layer's decomposition on metals were 51% off, mostly too high, which misses, and is no better than guessing one value for all (rev-vdW-DF2 was 50% off, and misses). The worst was four times too high, in a perfect layer that left its fragments no free site, and 3 more layers gave no value. The 10 chances that a precursor reacts at a collision were 4.2 decades off, too high in 8, which misses, and is no better than guessing one value for all (rev-vdW-DF2 was 4.0 decades off, too high in 8, and misses). About half of those references are our estimates from the dose that saturates a face, whereas the calculation is for its best site. The 12 chances that H₂ or CH₄ reacts at a collision with a metal were 1.6 decades off, too high in 12, which passes (rev-vdW-DF2 was 1.0 decades off, too high in 10, and passes). The 43 full layers' densities were 27% off, which misses. On metals the outcome was right for 42 of 43 molecules that react on heating, and 18 of 27 that leave whole, which misses. Another 5 of its slowest cases hadn't ended. No rate was checked for a precursor of Mo, Ru or Hf, on a native oxide, or for any precursor on a layer. The agreement is also counted without RPBE, for lack of a dispersion term. These are calculated steps on ideal slabs, and no forecast of whether or where a film grows, even where the methods agree. A rule that we built on such steps called 22 of 50 published cases of selective deposition rightly (44%), where always saying “no selectivity” gets 25."}, {"for": ["bare Co(0001)"], "about": "Plane-wave PAW DFT on slabs in the DFT code, with no zero-point terms. Learned potentials proposed the packings, r²SCAN+rVV10 relaxed them, and any other method is a single point on those. Each energy is that of its own equation, and the full layer is by our own criterion. A lower packing may exist. This method's transition states missed our check against measurements: r²SCAN+rVV10 put 18 of 19, mostly of small molecules on silicon and metals, lower against the gas than experiments do, and was off by 0.38 eV on average (76% of their mean size, or 3.7 decades in a rate at 250 °C), and rev-vdW-DF2 by 0.30 eV (59%). A second check judged r²SCAN+rVV10's mean errors by pass marks that we fixed beforehand. Its measurements are mostly of small molecules, and its desorptions mostly of weakly bound ones, near 200 K. The 55 free-energy barriers to desorption from metals were 22% off, mostly too high, which passes, but is no better than guessing one value for all (rev-vdW-DF2 was 30% off, mostly too low, and misses). Without Au and Ag r²SCAN+rVV10's error is 32%, which would miss. The 31 on bare oxides and graphite were 18% off, which passes (rev-vdW-DF2 was 29% off, and misses). The 20 prefactors of desorption were 1.5 decades off, mostly too high, which only just passes, but is no better than guessing one value for all. The 16 free-energy barriers to a first reaction on metals were 26% off, mostly too low, which misses (rev-vdW-DF2 was 26% off, mostly too low, and misses). The 14 free-energy barriers to a layer's decomposition on metals were 51% off, mostly too high, which misses, and is no better than guessing one value for all (rev-vdW-DF2 was 50% off, and misses). The worst was four times too high, in a perfect layer that left its fragments no free site, and 3 more layers gave no value. The 10 chances that a precursor reacts at a collision were 4.2 decades off, too high in 8, which misses, and is no better than guessing one value for all (rev-vdW-DF2 was 4.0 decades off, too high in 8, and misses). About half of those references are our estimates from the dose that saturates a face, whereas the calculation is for its best site. The 12 chances that H₂ or CH₄ reacts at a collision with a metal were 1.6 decades off, too high in 12, which passes (rev-vdW-DF2 was 1.0 decades off, too high in 10, and passes). The 43 full layers' densities were 27% off, which misses. On metals the outcome was right for 42 of 43 molecules that react on heating, and 18 of 27 that leave whole, which misses. Another 5 of its slowest cases hadn't ended. No rate was checked for a precursor of Mo, Ru or Hf, on a native oxide, or for any precursor on a layer. These are calculated steps on ideal slabs, and no forecast of whether or where a film grows, even where the methods agree. A rule that we built on such steps called 22 of 50 published cases of selective deposition rightly (44%), where always saying “no selectivity” gets 25."}], "members": [{"member": "Cu₂O(100) with 5.6 bridging OH per nm² (a model of copper's native oxide)", "note": "hexyne + H* → C₆H₁₁*, up to 2.8 per nm². Its own record lists a doubt.", "r²SCAN+rVV10": -1.78, "rev-vdW-DF2": -1.57, "optB88-vdW": -1.74, "HSE06-D3(BJ)": -1.8}, {"member": "Si(100)-(2×1), with one H on each dimer atom", "note": "hexyne + H* → C₆H₁₁*, up to 3.4 per nm². Its own record lists a doubt. Our H-terminated Si(100) is taken to keep all its H, but a dimer's loss of H₂ costs only 2.2 eV on average in r²SCAN+rVV10. So a hot face has some bare dimers, whose reactions are left out, and can outweigh those that are given.", "r²SCAN+rVV10": -2.11, "rev-vdW-DF2": -2.0, "optB88-vdW": -2.15, "HSE06-D3(BJ)": -2.22, "ωB97M-V": -2.15}, {"member": "TiN(111), with a full layer of O in the places of the next N, and H on one O in three", "note": "hexyne + H* → C₆H₁₁*, up to 3.1 per nm². Our oxidised TiN ends in a closed, ordered layer, in which each O is bonded to three Ti, with no terminal OH or open Ti. In r²SCAN+rVV10 at 250 °C, eight inhibitors reacted 3 to 26 decades more slowly on it than on our amorphous TiO₂, so a real, disordered oxide on TiN may be far more reactive.", "r²SCAN+rVV10": -1.49, "rev-vdW-DF2": -1.38, "optB88-vdW": -1.57, "RPBE": 0.13}, {"member": "a disordered RuO₂ layer on Ru(0001), with 3.8 OH per nm² (a model of ruthenium's native oxide)", "note": "hexyne → C₆H₁₀*, up to 0.6 per nm². Its own record lists a doubt.", "r²SCAN+rVV10": -3.35, "rev-vdW-DF2": -3.1, "optB88-vdW": -3.19, "RPBE": -1.93}, {"member": "amorphous HfO₂ with 6.7 OH per nm²", "note": "hexyne + H* → C₆H₁₁*, up to 2.5 per nm². Its own record lists a doubt.", "r²SCAN+rVV10": -1.81, "rev-vdW-DF2": -1.67, "optB88-vdW": -1.85, "HSE06-D3(BJ)": -1.93, "ωB97M-V": -1.74}, {"member": "amorphous MoO₃ with 4.1 OH per nm² (a model of molybdenum's native oxide)", "note": "hexyne + H* → C₆H₁₁*, up to 2.7 per nm². Its own record lists a doubt.", "r²SCAN+rVV10": -1.73, "rev-vdW-DF2": -1.65, "optB88-vdW": -1.85, "HSE06-D3(BJ)": -1.73}, {"member": "amorphous SiO₂ with 4.1 OH per nm²", "note": "hexyne + H* → C₆H₁₁*, up to 3.4 per nm². Its own record lists a doubt.", "r²SCAN+rVV10": -1.46, "rev-vdW-DF2": -1.37, "optB88-vdW": -1.58, "HSE06-D3(BJ)": -1.5, "ωB97M-V": -1.46}, {"member": "amorphous Ta₂O₅ with 4.7 OH per nm²", "note": "hexyne + H* → C₆H₁₁*, up to 3.1 per nm². Its own record lists a doubt.", "r²SCAN+rVV10": -1.88, "rev-vdW-DF2": -1.78, "optB88-vdW": -1.97, "HSE06-D3(BJ)": -1.99, "ωB97M-V": -1.8}, {"member": "amorphous TiO₂ with 4.1 OH per nm²", "note": "hexyne + H* → C₆H₁₁*, up to 2.7 per nm². Its own record lists a doubt.", "r²SCAN+rVV10": -1.76, "rev-vdW-DF2": -1.67, "optB88-vdW": -1.86, "HSE06-D3(BJ)": -1.84, "ωB97M-V": -1.64}, {"member": "amorphous WO₃ with 4.1 OH per nm² (a model of tungsten's native oxide)", "note": "hexyne + H* → C₆H₁₁*, up to 2.7 per nm². Its own record lists a doubt.", "r²SCAN+rVV10": -1.7, "rev-vdW-DF2": -1.59, "optB88-vdW": -1.79, "HSE06-D3(BJ)": -1.72}, {"member": "bare C54-TiSi₂(001)", "note": "hexyne → C₆H₉* + H*, up to 2.6 per nm².", "r²SCAN+rVV10": -2.38, "rev-vdW-DF2": -2.25, "optB88-vdW": -2.23, "RPBE": -0.35}, {"member": "bare Co(0001)", "note": "hexyne → C₆H₉* + ½ H₂ (scission of one of its C–H bonds), up to 3.4 per nm².", "r²SCAN+rVV10": -1.91, "rev-vdW-DF2": -1.88, "optB88-vdW": -1.81, "RPBE": 0.13}, {"member": "bare Cu(111)", "note": "hexyne → C₆H₉* + ½ H₂ (scission of one of its C–H bonds), up to 2.7 per nm².", "r²SCAN+rVV10": -0.81, "rev-vdW-DF2": -0.41, "optB88-vdW": -0.38, "RPBE": 1.28}, {"member": "bare Mo(110)", "note": "hexyne → C₆H₉* + ½ H₂ (scission of one of its C–H bonds), up to 3.3 per nm².", "r²SCAN+rVV10": -3.3, "rev-vdW-DF2": -3.06, "optB88-vdW": -2.96, "RPBE": -1.2}, {"member": "bare Pt(111)", "note": "hexyne → C₆H₉* + ½ H₂ (scission of one of its C–H bonds), up to 3.0 per nm².", "r²SCAN+rVV10": -2.34, "rev-vdW-DF2": -1.93, "optB88-vdW": -1.84, "RPBE": 0.09}, {"member": "bare Ru(0001)", "note": "hexyne → C₆H₉* + ½ H₂ (scission of one of its C–H bonds), up to 3.2 per nm².", "rev-vdW-DF2": -2.43, "optB88-vdW": -2.32, "RPBE": -0.51}, {"member": "bare TiN(100)", "note": "hexyne → C₆H₉* + ½ H₂ (scission of one of its C–H bonds on the face's metal atoms), up to 2.8 per nm². Its own record lists a doubt.", "r²SCAN+rVV10": -0.89, "rev-vdW-DF2": -0.67, "optB88-vdW": -0.89, "RPBE": 0.82}, {"member": "bare W(110)", "note": "hexyne → C₆H₉* + ½ H₂ (scission of one of its C–H bonds), up to 3.4 per nm².", "r²SCAN+rVV10": -3.79, "rev-vdW-DF2": -3.43, "optB88-vdW": -3.32, "RPBE": -1.57}, {"member": "bare cubic TaN(100), distorted", "note": "hexyne → C₆H₉* + ½ H₂ (scission of one of its C–H bonds on the face's metal atoms), up to 3.2 per nm². Its own record lists a doubt. Our TaN(100) has only three planes, which may be too few. ", "r²SCAN+rVV10": -2.18, "rev-vdW-DF2": -1.79, "optB88-vdW": -2.01, "RPBE": -0.13}, {"member": "hydroxylated monoclinic ZrO₂(-111), with 4.5 bridging OH per nm²", "note": "hexyne + H* → C₆H₁₁*, up to 3.0 per nm². Its own record lists a doubt.", "r²SCAN+rVV10": -1.96, "rev-vdW-DF2": -1.79, "optB88-vdW": -1.97, "HSE06-D3(BJ)": -2.08, "ωB97M-V": -1.91}, {"member": "wurtzite CoO(0001) with 5.7 bridging OH per nm² (a model of cobalt's native oxide)", "note": "hexyne + H* → C₆H₁₁*, up to 2.8 per nm². Its own record lists a doubt. On the cobalt oxide, rev-vdW-DF2 and optB88-vdW nearly close the slab's gap (to 0.1 and 0.2 eV, against 0.9 in r²SCAN+rVV10 and 2.6 in HSE06-D3(BJ)), so their values there deserve less trust. For two layers' loss by heat they put the products 0.4 to 1.1 eV (18 to 36%) below r²SCAN+rVV10's, where HSE06-D3(BJ) put them 0.3 eV above.", "r²SCAN+rVV10": -1.99, "rev-vdW-DF2": -1.86, "optB88-vdW": -2.03, "HSE06-D3(BJ)": -1.92}]}]}